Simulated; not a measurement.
{"fragment": "AlH3(N(CH3)3)", "formula": "AlC3H12N", "face": "D0₂₃-ZrAl₃(110)", "about": "Part of a network of reactions for the thermal atomic layer deposition of ZrAl3 on itself. The slab was cut from the crystal at rev-vdW-DF2's lattice (a = 4.007, c = 17.296 Å), and is 8.6 Å thick, with its lowest 57% of atoms held and Al outermost. In rev-vdW-DF2 it had the lowest surface energy of 26 endings of 5 low-index faces that aren't polar, each in its smallest cell, at chemical potentials midway between those of the film's equilibria with its two neighbouring solids. In rev-vdW-DF2's tests of this slab with Cl, CO and an adatom, a finer k-mesh than the energies' moved an energy of adsorption by up to 0.03 eV (1.9%), a wider cell (where the site was the same) by 0.01 eV (0.7%), and more held layers by 0.05 eV (3.6%), where the percentages are of those energies' mean size. The film is taken to be this form of the crystal, though it may grow in another, or be amorphous.", "method": "Plane-wave PAW DFT. rev-vdW-DF2 made the structures and vibrations, from starts that learned potentials proposed, and r²SCAN+rVV10, optB88-vdW and RPBE are single points on those structures. optB88-vdW is close kin to rev-vdW-DF2, so their agreement shows little, and RPBE has no dispersion, so it binds large fragments too weakly. A star marks what is adsorbed. Each fragment is alone in its cell on a clean face, where a film that grows is crowded and rough. Energies are electronic, with no zero-point energy unless they say so. The slab is Al66Zr18, with its lowest 48 atoms held, in a cell of 1.47 nm² by 27.5 Å, with a dipole correction. Its k-mesh is 2×2 shifted for structures and 3×3 shifted for energies, which are extrapolated from a Gaussian smearing of 0.2 eV. Each energy had a search for lower electronic states. rev-vdW-DF2's also tested for a magnet, and the other methods have spin only where it found one. Free molecules and solids were relaxed in rev-vdW-DF2 too, in cells and meshes of their own, and each method has one cutoff for them and the slab. Atoms count as bonded within 1.22 times the sum of their covalent radii plus 0.1 Å, and hollows of different stacking aren't told apart. Wavenumbers are with the slab held still, so by the reduced mass the stretch of a bond to one of its atoms is too low, by up to about half where that atom is much the lighter.", "search": "The learned potential PET-MAD relaxed 112 starts, which were made by bringing the free molecule down onto the face, and as that could put its centre on the slab, 72 more that were docked. It then tried 96 changes to the lowest. Another learned potential relaxed 144 more starts. DFT relaxed 5 of the proposed structures.", "known_errors": ["Against 9 binding energies of H, O and small molecules on Ru, Rh and Ir, derived from measurements, the mean absolute error was 0.33 eV (29% of the mean size) in rev-vdW-DF2, 0.49 (43%) in r²SCAN+rVV10, 0.33 (29%) in optB88-vdW and 0.29 (25%) in RPBE. In rev-vdW-DF2, all of them were too strong. RPBE's error is mostly that of NH₃ and two alkanes, which it binds too weakly or not at all. In rev-vdW-DF2, 7 differences between them of over 0.2 eV (0.61 on average) were 25% off, and 100% had the right sign. So rev-vdW-DF2 missed our pass mark (0.2 eV and 25%, with differences under 50% off and 85% right in sign). Trends between faces are barely tested. No measured case had a halogen, a precursor or a large ligand, or was on Mo or a compound.", "In all 26 whole reactions that were checked against tabulated enthalpies (of metal halides, carbonyls and RuO₄), all four methods put the way from the gaseous precursor to the film too far uphill, by a mean 1.6 to 1.9 eV a molecule (47% to 57% of the mean size). Their spread doesn't show this error, and how it's shared among the steps is unknown.", "A random 75 early fragments were searched again, about three times as hard and from another seed. In rev-vdW-DF2 that found a state over 0.1 eV lower (3% of a mean formation energy) in 6 of them, by at most 0.8 eV. The larger ones among them had had about 50 to 65 starts on PET-MAD, where later ones have 112."], "adsorption_energy_eV": {"reaction": "AlH3(N(CH3)3)(g) → AlH3(N(CH3)3)*", "rev-vdW-DF2": -1.72, "r²SCAN+rVV10": -1.93, "optB88-vdW": -1.66, "RPBE": -0.9, "range": "1.03 eV, 66% of their mean size (0.27 eV without RPBE)", "signs": "agree"}, "formation_energy_eV": {"reaction": "Al(solid) + 3 CH4(g) + NH3(g) → AlH3(N(CH3)3)* + 1.5 H2(g)", "rev-vdW-DF2": 0.88, "r²SCAN+rVV10": 1.0, "optB88-vdW": 0.73, "RPBE": 2.47, "range": "1.74 eV, 137% of their mean size (0.27 eV without RPBE)", "signs": "agree"}, "desorption": {"about": "Whole, by detailed balance with an ideal gas, assuming that every collision sticks with no barrier, on 15 sites a nm². It may react sooner. The adsorbate's atoms vibrate harmonically on a rigid slab, with imaginary modes and those under 50 cm⁻¹ raised to that, which understates the entropy of what is loosely bound.", "°C": [200, 300, 400], "rev-vdW-DF2_zero_point_change_on_adsorbing_eV": 0.01, "free_energy_of_adsorption_at_10_Pa_eV": {"rev-vdW-DF2": [-0.4, -0.13, 0.14], "r²SCAN+rVV10": [-0.61, -0.33, -0.06], "optB88-vdW": [-0.33, -0.06, 0.21], "RPBE": [0.42, 0.69, 0.96]}, "log10_rate_constant_per_s": {"rev-vdW-DF2": [-0.4, 2.7, 4.9], "r²SCAN+rVV10": [-2.5, 0.9, 3.4], "optB88-vdW": [0.4, 3.3, 5.4], "RPBE": [8.4, 10.0, 11.0], "range": [10.9, 9.1, 7.6], "range_without_RPBE": [2.9, 2.4, 2.0]}}, "in_rev-vdW-DF2": {"bonded": "Al to 4 Al and 1 Zr; H to 1 Al (×3)", "bonds_to_the_slab_Å": {"Al1–Al(s)": [2.72, 2.81, 2.85, 3.14], "Al1–Zr(s)": [2.82], "H15–Al(s)": [1.78], "H16–Al(s)": [1.7], "H17–Al(s)": [1.83]}, "own_bonds_Å": {"Al1–N6": 2.11, "C2–N6": 1.49, "N6–C7": 1.49, "N6–C11": 1.49, "Al1–H15": 1.85, "Al1–H16": 1.99, "Al1–H17": 1.77}, "bader_charge_e": -1.15, "bader_charges_e": {"Al1": 1.36, "C2": 0.27, "N6": -1.12, "C7": 0.28, "C11": 0.28}, "work_function_eV": {"clean": 4.21, "with_it": 3.24}, "d_band_centre_of_the_bonded_atoms_when_clean_eV": 1.24, "largest_move_of_a_slab_atom_Å": 0.21, "wavenumbers_cm-1": "47 55 65 125 154 177 230 247 265 297 303 335 412 415 494 560 614 660 757 797 909 968 974 1011 1029 1078 1081 1191 1208 1211 1218 1225 1384 1386 1419 1425 1426 1431 1443 1450 1459 1464 2920 2923 2928 2989 2994 3013 3045 3050 3051", "poses_and_their_eV_above_it_on_the_structures_mesh": [["Al to 4 Al and 1 Zr; H to 1 Al (×3)", 0.0], ["Al to 2 Al and 1 Zr; H to 1 Al (×2); H to 1 Al and 1 Zr", 0.21]], "structure_Å": "Al1 0.00 0.00 1.25; C2 -1.29 -2.01 3.07; H3 -1.30 -2.57 4.02; H4 -1.26 -2.72 2.23; H5 -2.19 -1.39 2.99; N6 -0.08 -1.14 3.03; C7 1.12 -2.01 3.21; H8 2.02 -1.40 3.21; H9 1.03 -2.56 4.16; H10 1.17 -2.73 2.38; C11 -0.14 -0.16 4.15; H12 -1.03 0.47 4.02; H13 0.76 0.47 4.12; H14 -0.19 -0.70 5.11; H15 1.84 -0.06 1.49; H16 -1.93 0.20 1.70; H17 -0.08 1.71 1.73; Zr(s) -0.14 -0.07 -1.56; Al(s) -0.55 2.40 0.09; Al(s) -2.55 0.38 0.13; Al(s) 2.44 -0.52 -0.13; Al(s) 0.44 -2.64 -0.39"}, "doubts": ["Some of these results are doubtful; see the notes after them."], "notes_on_the_results": {"doubts": ["In DFT 1 of its 5 starts didn't stay whole, and the lowest of those became AlH2(N(CH3)3)* + H*, so this minimum may be a high and short-lived one, whose energy is no guide to how strongly the face binds it."]}, "run_times": ["a search for a fragment's poses with the learned potential PET-MAD (101 atoms): 1,052 s on 16 vCPUs (Intel Xeon).", "relaxations with a learned potential, and not DFT (101 atoms): 32 s on one shared H100.", "rev-vdW-DF2 relaxation of a slab, 6 runs (84 to 101 atoms): 34 to 304 s each on 16 vCPUs (AMD EPYC, Intel Xeon).", "rev-vdW-DF2 single point on a slab, with a search for lower electronic states, 3 runs (84 to 101 atoms): 20 to 670 s each on 16 vCPUs (AMD EPYC, Intel Xeon).", "r²SCAN+rVV10 single point on a slab, with a search for lower electronic states, 2 runs (84 to 101 atoms): 112 to 126 s each on 16 vCPUs (AMD EPYC).", "optB88-vdW single point on a slab, with a search for lower electronic states, 2 runs (84 to 101 atoms): 45 to 71 s each on 16 vCPUs (AMD EPYC).", "RPBE single point on a slab, with a search for lower electronic states, 2 runs (84 to 101 atoms): 30 to 73 s each on 16 vCPUs (AMD EPYC, Intel Xeon).", "rev-vdW-DF2 force constants of an adsorbate by finite differences in the DFT code, 3 runs (101 atoms): 422 to 1,160 s each on 16 vCPUs (AMD EPYC, Intel Xeon)."]}